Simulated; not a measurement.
{"formula": "LiCaSb", "space_group": "Pnma", "property": "surface energy and band edges", "of": {"face": "(2 1 0)", "termination": "Sb, with Ca at 0.17 Å beneath it as cut"}, "method": {"name": "r²SCAN on a slab, with HSE06 for the band edges that are marked so", "program": "dft", "known_error": "In our tests on ten faces, ionisation energies were on average 0.4 eV off in HSE06 and 0.8 in r²SCAN, and up to 1.1 and 1.7 too low (MgO), and seven faces' affinities 0.3 and 0.4 eV off on average, and up to 0.9 and 1.2; the surface energy is untested."}, "notes": ["The slab is bare and stoichiometric. A learned potential (PET-OMat) chose its cut and starting positions, from which r²SCAN relaxed it, with its middle held. A reconstruction may have been missed.", "The remaining notes are on the crystal's structure and ground state.", "With spin–orbit coupling a gap in r²SCAN is usually too narrow, so it needn't be nearer the real one than the gap without."], "caution": "The crystal's structure or ground state is in some doubt; see the notes after the results.", "values": {"surface_energy_J_per_m2": 0.67, "ionisation_energy_eV": 4.01, "electron_affinity_eV": 3.0, "ionisation_energy_hse06_eV": 4.11, "electron_affinity_hse06_eV": 2.89, "gap_at_face_eV": 1.01, "tensile_surface_stress_averaged_over_directions_N_per_m": 0.3, "outer_atoms_move_out_from_slab_middle_A": {"Sb": -0.03}}, "structure": {"cell": {"a": 7.657, "b": 4.626, "c": 8.321}, "sites": [["Li", "4c", 0.1507, 0.25, 0.0721], ["Ca", "4c", 0.0106, 0.25, 0.7023], ["Sb", "4c", 0.2685, 0.25, 0.4002]], "relaxed_in": "r²SCAN", "starting_structure": "a calculated one from the Materials Project", "slab": {"atoms": 72, "thickness_A": 17.7, "surface_cell": {"a": 8.32, "b": 12.01, "gamma": 90.0}}}, "ground_state": {"method": "r²SCAN", "program": "dft", "energy_above_hull_meV_per_atom": 0, "magnetic_order": "none"}, "notes_on_the_results": {"notes": ["The cut breaks 8.0 Ca–Sb (3.26 to 3.31 Å) and 8.0 Li–Sb (2.79 to 2.94 Å) bonds per nm², besides 12.0 Li–Ca (3.23 to 3.64 Å) contacts, for the two new faces together.", "The values leave out spin–orbit coupling, which takes the crystal's gap from 1.01 to 0.87 eV, and can move both band edges.", "The remaining notes are on the crystal's structure and ground state.", "Without spin–orbit coupling, a narrow gap in r²SCAN of a compound of Sb, Te, Hg or Tl can be too wide as well as too narrow."]}, "run_times": {"this_property": ["The learned potential PET-OMat, first guess at the structure, which DFT may not use (12 atoms): 12 s on 4 vCPUs (AMD EPYC).", "The learned potential PET-OMat, screening and relaxations of candidate slabs, 3 runs (at most 128 atoms): from 39 s (1 face) to 4.4 min (13 faces) on 16 vCPUs, summing to 6.1 min.", "r²SCAN relaxation in a fixed cell, 8 runs (cell with vacuum): from 12 s (24 atoms, 12 k-points, 4 steps) to 51 s (72 atoms, 4 k-points, 5 steps) on 16 vCPUs (AMD EPYC), summing to 3.2 min.", "r²SCAN single point, 6 runs (cell with vacuum): from 16 s (36 atoms, 15 k-points) to 32 s (72 atoms, 6 k-points) on 16 vCPUs (AMD EPYC), summing to 2.1 min.", "r²SCAN single point, 9 runs: from 8 s (12 atoms, 45 k-points) to 36 s (24 atoms, 15 k-points, cell with vacuum) on 4 vCPUs (AMD EPYC), summing to 2.9 min.", "r²SCAN single point with band energies, 4 runs (cell with vacuum): from 31 s (36 atoms, 15 k-points, bands at 22 k-points) to 95 s (72 atoms, 6 k-points, bands at 14 k-points) on 16 vCPUs (AMD EPYC), summing to 3.7 min.", "r²SCAN single point with band energies, 2 runs (12 atoms, bands at 1 k-point): 8 s (45 k-points) and 9 s (54 k-points) on 4 vCPUs (AMD EPYC).", "HSE06 single point with band energies (12 atoms, 54 k-points, bands at 1 k-point): 15 s on 16 vCPUs (AMD EPYC).", "HSE06 single point, 4 runs (cell with vacuum): from 23 s (24 atoms, 6 k-points) to 52 s (48 atoms, 2 k-points) on 16 vCPUs (AMD EPYC), summing to 2.4 min.", "Together these used 5.0 vCPU-hours.", "These runs were for 4 cuts of its faces together."]}}